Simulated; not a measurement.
{"formula": "Fe2TiO4", "space_group": "Imma", "property": "the elastic constants, and the bulk, shear and Young's moduli", "method": {"name": "small strains, starting from the crystal as relaxed in LAK", "program": "VASP 6.6.1", "run_in": "LAK", "as_run": ["VASP strained the relaxed crystal, in LAK."], "in_general": "The cell is strained slightly along each independent direction, its atoms are relaxed, and the elastic constants are read from the stresses, in the ground state's own method and magnetic order. The moduli are Hill's means for a dense polycrystal at 0 K. They say how a perfect crystal gives at first, and nothing of when it yields or breaks. Our DFT code, VASP or ABINIT gives the forces and stresses, and our own scripts fit the constants to them. Outside our DFT code they also relax the atoms, and they correct VASP's stress for its cutoff.", "caveats": ["The ground state's runs didn't search the filling of the open d or f shell, so a state of lower energy, perhaps with a gap, may have been missed.", "The real crystal is a cubic inverse spinel, with Ti and Fe mixed on the octahedral sites. This is an ordered model of it, in Imma, whose a and b axes lie at 45° to the cube's."]}, "notes": ["VASP strained the relaxed crystal, in LAK."], "caution": "Some of these results are doubtful; see the notes after them.", "values": {"bulk_modulus_in_GPa": null, "shear_modulus_in_GPa": null, "Young's_modulus_in_GPa": null}, "structure": {"cell": {"a": 6.022, "b": 5.955, "c": 8.741}, "sites": [["Fe", "4c", 0.25, 0.25, 0.25], ["Fe", "4e", 0, 0.25, 0.6325], ["Ti", "4a", 0, 0, 0], ["O", "8h", 0, 0.0145, 0.2286], ["O", "8i", 0.2287, 0.25, 0.0019]], "relaxed_in": "LAK", "starting_structure": "a guess, made by putting its elements into the structure of NiFe2O4 from the Materials Project"}, "notes_on_the_results": {"notes": ["Stiffness: no reliable result. A strained cell lies 4.3 meV per atom lower than it would if its stress were linear in the strain, so the stresses give no reliable elastic constants. That can happen where a strain lets an open shell's orbitals or spins settle into another state, or where the crystal is near an instability.", "A linear fit to the stresses all the same gives, in GPa, C₁₁ = 229, C₁₂ = 104, C₁₃ = 130, C₂₂ = 261, C₂₃ = 118, C₃₃ = 232, C₄₄ = 54.5, C₅₅ = 64.9, C₆₆ = 12.9 (atoms relaxed under strains of about 2%, x along a and y in the plane of a and b). Hill's mean of those gives a bulk modulus of 158 GPa and a shear modulus of 42.8 GPa. These numbers may be far off, and don't count as results."]}, "run_times": {"this_calculation": ["The learned potential PET-OMat, finite-difference Hessian to precondition DFT's relaxation, 7 runs (14 atoms): 12 to 13 s each on 4 vCPUs (Intel Xeon), summing to 86 s.", "VASP, LAK relaxation in a fixed cell for the elastic constants, 7 runs (14 atoms, 10×10×10 k-mesh, spin-polarised): from 66 min (4 steps) to 4.9 h (9 steps) on 32 vCPUs, summing to 24 h.", "VASP, LAK single point for the elastic constants (14 atoms, 10×10×10 k-mesh, spin-polarised): 51 min on 16 vCPUs (Intel Xeon).", "Together these used 772 vCPU-hours."]}}